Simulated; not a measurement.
{"formula": "YInSn", "space_group": "Cmcm", "property": "Mössbauer parameters", "of": {"nucleus": "119Sn"}, "method": {"name": "r²SCAN", "program": "dft", "known_error": "In our tests its isomer shifts missed 27 measured ones by 0.12 mm/s on average, and its splittings were typically a quarter off, and too large for tin(II)."}, "notes": ["The parameters are for atoms at rest. Velocities are for the γ ray of 23.87 keV. The splitting has the sign of eQVzz, for the excited level's tabulated quadrupole moment Q of −132 mb (Stone, IAEA, INDC(NDS)-0833, 2021).", "The isomer shift is against CaSnO₃ or SnO₂, from the density at the nucleus by a straight line that is fitted to the measured shifts of 27 sites. How well it ranks similar crystals hasn't been tested.", "Spin–orbit coupling is left out, which can move the gradients at and beside In and Sn. In our tests it moved some heavy elements' by next to nothing, and Bi's in Bi₂Se₃ by over half."], "structure": {"cell": {"a": 4.482, "b": 16.129, "c": 4.327}, "sites": [["Y", "4c", 0, 0.0918, 0.25], ["In", "4c", 0, 0.7436, 0.25], ["Sn", "4c", 0, 0.4307, 0.25]], "relaxed_in": "r²SCAN", "starting_structure": "a calculated one from the Alexandria database"}, "values": {"sites": {"Sn": {"isomer_shift_mm_per_s": 2.09, "quadrupole_splitting_mm_per_s": -1.78, "Vzz_1e21_V_per_m2": 19.4, "asymmetry": 0.8, "Vzz_axis": "along b"}}}, "ground_state": {"method": "r²SCAN", "program": "dft", "energy_above_hull_meV_per_atom": 44, "magnetic_order": "none"}, "notes_on_the_results": {"notes": ["By Löwdin's projections, Sn's valence shell holds 1.39 s and 2.81 p electrons, of which the p orbital along the axis of Vzz holds 0.78 electrons, and the two across it 1.02 each on average. These counts move charge from anions to cations, so they compare only between sites with like neighbours, and to about 0.03 electron. In our tests such counts followed large changes of a gradient, but not always those of about 10%. In a few test crystals an s electron was worth about +3.6 mm/s of shift, and a p electron −0.4."]}, "run_times": {"this_property": ["r²SCAN single point with electric field gradients (6 atoms, 2,688 k-points): 14 s on 16 vCPUs (AMD EPYC).", "r²SCAN single point with electric field gradients (6 atoms, 1,188 k-points): 25 s on 4 vCPUs (AMD EPYC).", "r²SCAN single point (6 atoms, 576 k-points): 27 s on 4 vCPUs (AMD EPYC).", "Together these used 7.2 vCPU-minutes."]}}